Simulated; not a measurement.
{"formula": "Cd(C4H3N2Cl)2(SCN)2", "space_group": "P-1", "property": "Seebeck coefficient against doping and temperature", "of": {"carriers": "electrons"}, "method": {"name": "Boltzmann equation at a constant relaxation time, on r²SCAN's bands with spin–orbit coupling and without rVV10", "program": "The DFT code and BoltzTraP2 26.3.1", "known_error": "In our only tests with gaps over 1 eV in r²SCAN, on three oxides and TiCoSb, whose gaps reach 2.2 eV, it fell short of all 14 measured coefficients, typically by a third. Our checks add no k-points between the lines that a note describes, so a value can occasionally be off by several times what they show, above all where many bands cross near an edge, as in a supercell."}, "notes": ["Each mass is that of one parabolic band with as many electrons and the same conductivity or Seebeck coefficient.", "While one sign of carrier conducts, the coefficient depends on how the relaxation time changes with energy, and not on its length. The second set of values has scattering in proportion to the density of states, which in doped crystals missed measurements by more, nearly always falling short, and sometimes had the wrong sign.", "The highest power factor is sought among the dopings of 10¹⁷ to 10²¹ per cm³ that give the coefficient the carriers' own sign, and leave the Fermi level within 0.5 eV of the gap.", "Doping only moves the Fermi level in the static crystal's bands, which is crude at 10²¹ per cm³. Phonon drag and polarons are left out, and whether the crystal can be so doped or so heated isn't calculated.", "The remaining notes are on the crystal's structure and ground state.", "The gap in r²SCAN+rVV10 is typically 20 to 30% too narrow, by our tests."], "caution": "Some of these results are doubtful; see the notes after them.", "structure": {"cell": {"a": 5.637, "b": 6.65, "c": 11.056, "alpha": 77.33, "beta": 81.14, "gamma": 73.01}, "sites": [["Cd", "1a", 0, 0, 0], ["C", "2i", 0.0388, 0.5843, 0.2246], ["C", "2i", 0.1152, 0.4401, 0.3325], ["C", "2i", 0.3053, 0.7703, 0.2501], ["C", "2i", 0.3727, 0.6264, 0.3586], ["C", "2i", 0.406, 0.2247, 0.066], ["N", "2i", 0.1356, 0.75, 0.1848], ["N", "2i", 0.2438, 0.2086, 0.0167], ["N", "2i", 0.2756, 0.4604, 0.4006], ["H", "2i", 0.0957, 0.4337, 0.8299], ["H", "2i", 0.3858, 0.9037, 0.2163], ["H", "2i", 0.5052, 0.6459, 0.4138], ["S", "2i", 0.3717, 0.7559, 0.8627], ["Cl", "2i", -0.0048, 0.2205, 0.3795]], "relaxed_in": "r²SCAN+rVV10", "starting_structure": "a measured one from the Crystallography Open Database"}, "values": {"net_doping_per_cm3": [1e+18, 1e+19, 1e+20, 1e+21], "seebeck_coefficient_microvolt_per_K": {"300 K": [-644, -445, -249, -74], "600 K": [-714, -515, -318, -129], "900 K": [-749, -551, -353, -157]}, "seebeck_coefficient_with_scattering_by_density_of_states_microvolt_per_K": {"300 K": [-617, -419, -224, -58], "600 K": [-684, -486, -288, -97], "900 K": [-720, -522, -323, -126]}, "seebeck_coefficient_by_axis_microvolt_per_K": {"best conducting": {"300 K": [-648, -450, -254, -80], "600 K": [-718, -520, -322, -132], "900 K": [-751, -553, -354, -157]}, "second": {"300 K": [-627, -429, -230, -41], "600 K": [-691, -492, -294, -111], "900 K": [-738, -539, -342, -155]}, "third": {"300 K": [-641, -444, -255, -88], "600 K": [-728, -530, -333, -142], "900 K": [-759, -560, -362, -163]}}, "conductivity_over_relaxation_time_1e18_per_ohm_m_s": {"300 K": [0.0084, 0.084, 0.82, 6.7], "600 K": [0.0068, 0.068, 0.67, 5.7], "900 K": [0.0055, 0.055, 0.54, 4.8]}, "conductivity_over_relaxation_time_by_axis_1e18_per_ohm_m_s": {"best conducting": {"300 K": [0.019, 0.19, 1.9, 16], "600 K": [0.016, 0.16, 1.6, 14], "900 K": [0.013, 0.13, 1.3, 12]}, "second": {"300 K": [0.0053, 0.052, 0.5, 3.0], "600 K": [0.0035, 0.035, 0.34, 2.5], "900 K": [0.0026, 0.026, 0.26, 2.1]}, "third": {"300 K": [0.0006, 0.006, 0.057, 0.55], "600 K": [0.00052, 0.0052, 0.052, 0.48], "900 K": [0.00045, 0.0045, 0.045, 0.41]}}, "fermi_level_above_the_conduction_band_bottom_eV": {"300 K": [-0.14, -0.08, -0.01, 0.09], "600 K": [-0.32, -0.21, -0.08, 0.07], "900 K": [-0.53, -0.35, -0.17, 0.03]}, "conductivity_mass_in_electron_masses": {"300 K": [3.3, 3.4, 3.4, 4.2], "600 K": [4.2, 4.2, 4.2, 4.9], "900 K": [5.1, 5.1, 5.2, 5.9]}, "seebeck_mass_in_electron_masses": {"300 K": [3.2, 3.2, 3.1, 2.6], "600 K": [2.8, 2.8, 2.7, 2.5], "900 K": [2.4, 2.4, 2.4, 2.2]}, "highest_power_factor_over_relaxation_time_1e10_W_per_m_K2_s": {"300 K": 6.0, "600 K": 10, "900 K": 12}, "doping_at_that_power_factor_per_cm3": {"300 K": 3e+20, "600 K": 5e+20, "900 K": 7e+20}, "seebeck_coefficient_at_that_power_factor_microvolt_per_K": {"300 K": -170, "600 K": -177, "900 K": -189}, "gap_of_these_bands_eV": 2.61}, "ground_state": {"method": "r²SCAN+rVV10", "program": "dft", "energy_above_hull_meV_per_atom": 349, "magnetic_order": "none"}, "notes_on_the_results": {"notes": ["The bands have a gap of 2.61 eV, against a gap of 2.61 eV without spin–orbit coupling.", "Within 0.3 eV of their bottom, the conduction bands have minima at the zone-boundary point k = (0.5, 0, 0) (one valley) and at the zone-boundary point k = (0.5, 0, 0.5) (one valley, 0.18 eV higher). Here k is in the reciprocal axes of the conventional cell. Valleys with a barrier of under 15 meV between them count as one. Where two bands cross, the interpolation can make the crossing look like a valley.", "The sums count the calculated bands' states within 1.2 eV of the band edges, with BoltzTraP2's limit on the Fermi function's argument (fd._FD_XMAX) set to 60. For the second set, our script finds the mean squared velocity at each energy in bins of 0.005 meV, on up to eight randomly shifted k-meshes.", "BoltzTraP2 interpolated the bands from 501 k-points that symmetry leaves distinct, and misses further points near the edges by about 2 meV. The crystal's lattice planes lie up to 10.7 Å apart, so each k-point near a band edge was put on a line of 12 across the zone, at right angles to those planes. As a check, the sums were repeated with lines of half as many, and with a Fourier series that is smoother from one line to the next, each time with other random shifts. That changes the given tables of Seebeck coefficients and conductivities by 1% or less, with a coefficient's size taken as at least 86 μV/K and at most 500.", "The values without an axis are for grains of all orientations side by side. In so low a symmetry the axes are the conductivity's principal ones, which are found anew at each doping and temperature. It can conduct under 5% as well along the third as it does at best, so the coefficient there is of little use.", "The remaining notes are on the crystal's structure and ground state.", "Its volume ends 5% smaller than in the measured structure from which it began. The calculation leaves out thermal and zero-point expansion."]}, "run_times": {"this_property": ["r²SCAN single point (27 atoms, 24 k-points): 11 s on 4 vCPUs (AMD EPYC).", "r²SCAN single point (27 atoms, 120 k-points): 18 s on 16 vCPUs (AMD EPYC).", "r²SCAN single point with band energies, 2 runs (27 atoms, 24 k-points): 9 s (bands at 51 k-points) and 12 s (bands at 107 k-points) on 16 vCPUs (AMD EPYC).", "r²SCAN+SOC single point with band energies, 2 runs (27 atoms, 24 k-points): 38 s (bands at 61 k-points) and 71 s (bands at 167 k-points) on 16 vCPUs (AMD EPYC).", "r²SCAN+SOC single point with band energies, 2 runs (27 atoms, 24 k-points): 2.4 min (bands at 157 k-points) and 2.5 min (bands at 158 k-points) on 16 vCPUs (Intel Xeon).", "BoltzTraP2, band interpolation and Boltzmann transport, 3 runs (27 atoms, 10 bands): from 13 s (252 irreducible k-points) to 20 s (501 irreducible k-points) on 4 vCPUs (Intel Xeon), summing to 49 s.", "BoltzTraP2, band interpolation and search for valleys (27 atoms, 10 bands, 192 irreducible k-points): 2 s on 4 vCPUs (Intel Xeon).", "Together these used 2.0 vCPU-hours."]}}